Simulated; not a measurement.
{"formula": "V3S2", "space_group": "I4/mmm", "property": "phonon-limited electrical resistivity", "method": {"name": "An attempt at harmonic phonons and their coupling to each spin's electrons by linear response in PBEsol, without spin–orbit coupling", "program": "dft", "known_error": "It leaves out magnons and disorder of the spins, and in our tests it gave 0.24 to 0.79 times the measured resistivities of seven magnets that are ordered at 300 K, and Fe's current a polarisation of 21%, against 77% measured in a film (arXiv:2412.20531)."}, "notes": ["It's in PBEsol since we don't run r²SCAN's linear response on magnets.", "The remaining notes are on the crystal's structure and ground state.", "r²SCAN+rVV10 can give a metal moments that are too large, or that the real one lacks, and can choose the wrong order."], "caution": "The crystal's structure or ground state is in some doubt; see the notes after the results.", "structure": {"cell": {"a": 3.115, "c": 15.376}, "sites": [["V", "2a", 0, 0, 0], ["V", "4e", 0, 0, 0.4011], ["S", "4e", 0, 0, 0.1603]], "relaxed_in": "r²SCAN+rVV10", "starting_structure": "a guess, made by putting other elements into a known structure and scaling its cell"}, "values": {"resistivity_300K_microohm_cm": null}, "ground_state": {"method": "r²SCAN+rVV10", "program": "dft", "energy_above_hull_meV_per_atom": 211, "magnetic_order": "antiferromagnetic", "kind_of_order_is_decided_in_this_method": false}, "notes_on_the_results": {"notes": ["No value is given. PBEsol loses its moments, so the response would be of another state than the ground state's. Either state may be the real one.", "The remaining notes are on the crystal's structure and ground state.", "The magnetic order is undecided, since the lowest states are too close to rank with confidence."]}, "run_times": {"this_property": ["PBEsol single point (10 atoms, 64 k-points, spin-polarised): 4 s on 4 vCPUs (AMD EPYC).", "PBEsol relaxation (10 atoms, 288 k-points, 9 steps): 20 s on 4 vCPUs (Intel Xeon).", "PBEsol relaxation, 2 runs (10 atoms, 676 k-points): 6 s (spin-polarised, 2 steps) and 8 s (5 steps) on 16 vCPUs (AMD EPYC).", "Together these used 5.3 vCPU-minutes."]}}